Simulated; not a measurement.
{"formula": "CaV0.5Rh0.5O3", "space_group": "Pnma", "property": "random alloy", "of": {"alloy": "CaV1-xRhxO3", "x": 0.5}, "method": {"name": "r²SCAN+U (U = 1 eV on V) on a special quasirandom cell of 80 atoms, at 0 K and without the entropy of mixing", "program": "The DFT code, and icet 4.0 for the arrangement", "known_error": "We have no test on such alloys, and in our tests on eight alloys of two metals, the mixing energy missed the measured or fitted one by 17 meV per atom on average, and by 48 in Cu–Au."}, "notes": ["r²SCAN+U can choose the wrong magnetic order for an end member, or give one to a crystal that really has none.", "The distances are means over each shared site's 6 nearest atoms.", "The formation energy is relative to fcc Ca, fcc Rh, V's fitted energy and O₂'s fitted energy."], "caution": "Some of these results are doubtful; see the notes after them.", "structure": {"cell": {"a": 5.465, "b": 7.609, "c": 5.312}, "sites": [["Ca", "4c", 0.053, 0.25, 0.4874], [{"V": 0.5, "Rh": 0.5}, "4a", 0, 0, 0], ["O", "4c", 0.4742, 0.25, 0.5861], ["O", "8d", 0.2071, 0.5439, 0.6988]], "relaxed_in": "r²SCAN+U", "starting_structure": "one between the relaxed CaVO3 and CaRhO3, both begun in the structure of CaVO3, which is a calculated one from the Materials Project"}, "values": {"mixing_energy_meV_per_atom": -33.5, "interaction_parameter_eV_per_shared_site": -0.67, "formation_energy_eV_per_atom": -2.496, "net_spin_moment_μB_per_atom": 0.0, "mean_sizes_of_spin_moments_in_atomic_spheres_μB": {"Rh": 0.07, "V": 0.11}, "density_g_per_cm3": 4.96, "volume_Å3_per_atom": 11.04, "volume_above_vegards_law_percent": 0.3, "mean_nearest_neighbour_distances_Å": {"V–O": 1.91, "Rh–O": 2.03}}, "ground_state": {"method": "r²SCAN+U", "program": "dft", "energy_above_hull_meV_per_atom": 72}, "notes_on_the_results": {"notes": ["The cell has no gap in r²SCAN+U, so HSE06 wasn't run.", "Among measured and predicted phases the hull is of Ca10V6O25 (P-6), CaRh2O4 (Pnma) and Ca2V2O7 (P-1), and lies 106 meV per atom below the end members in this structure, from which the mixing energy is taken.", "The mixing energy takes the end members on the cell's own k-points, and would be −33.5 meV per atom with them on their usual meshes. In our tests on small cells of metals, the k-points left errors of up to 4 meV per atom in the mixing energy.", "The cell's spins were started in the ferromagnetic order that was found for CaRhO3, with its ions' orbitals filled as in the end members. Another cell, which was started in CaVO3's order, gave a mixing energy of −31.4 meV per atom, at x = 0.5. No other start was tried, so a lower state may exist, and a real alloy's spins may be disordered. The mixing energy is taken from each end member's own lowest state, which for CaVO3 is antiferromagnetic.", "The cell comes out as a metal with its U, which suits insulators: a U favours moments, and an order of charges or orbitals that would open a gap can be missed.", "A U can give moments to a compound with one d electron that really has none, as it does the metal SrVO₃, and VO₂, whose ions really pair. An end member here has similarly small moments, so the alloy's values may share that doubt.", "The structure is the supercell's average, in CaVO3's symmetry, and the atoms lie up to 0.22 Å from its sites. A learned potential took the relaxation's first steps, and DFT finished it."]}, "run_times": {"this_property": ["r²SCAN+U single point, 5 runs (20 atoms): from 13 s (150 k-points, light settings) to 21 s (36 k-points, spin-polarised) on 4 vCPUs (AMD EPYC), summing to 77 s.", "r²SCAN+U single point, 23 runs (spin-polarised): from 10 s (20 atoms, 192 k-points, light settings) to 60 s (40 atoms, 96 k-points, light settings) on 16 vCPUs, summing to 10 min.", "r²SCAN+U search for the lowest filling of the orbitals, 2 runs (20 atoms, 18 k-points, spin-polarised, light settings): 15 s to 5.1 min each on 4 vCPUs (AMD EPYC).", "r²SCAN+U relaxation, 2 runs (20 atoms, spin-polarised): 18 s (96 k-points, 10 steps) and 42 s (200 k-points, 8 steps) on 16 vCPUs (AMD EPYC).", "r²SCAN+U single point with band energies, 3 runs (20 atoms, 200 k-points, spin-polarised): from 16 s (bands at 10 k-points) to 32 s (bands at 181 k-points) on 16 vCPUs (AMD EPYC), summing to 73 s.", "The learned potential PET-MAD, first guess at the structure, which DFT may not use (20 atoms): 9 s on 4 vCPUs (AMD EPYC).", "r²SCAN single point, 3 runs (20 atoms): from 23 s (144 k-points, light settings) to 41 s (54 k-points, spin-polarised) on 4 vCPUs (Intel Xeon), summing to 1.7 min.", "r²SCAN single point, 34 runs (spin-polarised): from 8 s (20 atoms, 192 k-points, light settings) to 4.5 min (80 atoms, 128 k-points) on 16 vCPUs, summing to 22 min.", "r²SCAN relaxation, 9 runs (spin-polarised): from 7 s (20 atoms, 72 k-points, 2 steps) to 4.8 min (80 atoms, 48 k-points, 5 steps) on 16 vCPUs, summing to 13 min.", "r²SCAN single point with band energies, 2 runs (20 atoms, 512 k-points, spin-polarised): 56 s (bands at 37 k-points) and 77 s (bands at 205 k-points) on 16 vCPUs (Intel Xeon).", "The learned potential PET-OMat, relaxations of the shaken end members, with the choice of their supercell (80 atoms): 28 s on 4 vCPUs (AMD EPYC).", "icet and the learned potential PET-OMat, search for a special quasirandom structure, and its relaxation to start DFT from (80 atoms): 72 s on 4 vCPUs (AMD EPYC).", "r²SCAN+U relaxation, unconverged, 3 runs (80 atoms, 60 k-points, spin-polarised): from 57 min (7 steps) to 78 min (6 steps) on 16 vCPUs (Intel Xeon), summing to 3.4 h.", "r²SCAN+U relaxation, 2 runs (80 atoms, 60 k-points, spin-polarised, 7 steps): 16 to 31 min each on 16 vCPUs (Intel Xeon).", "r²SCAN+U single point, 2 runs (80 atoms, 5×5×5 k-mesh, spin-polarised): 17 to 23 min each on 16 vCPUs (Intel Xeon).", "r²SCAN+U single point with band energies, 4 runs (80 atoms, 5×5×5 k-mesh, spin-polarised): from 13 min (bands at 15 k-points) to 30 min (bands at 162 k-points) on 16 vCPUs (Intel Xeon), summing to 79 min.", "Together these used 112 vCPU-hours.", "Its runs, timed or not, include those on its pure end members."]}}